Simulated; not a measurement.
{"formula": "CaPd2Al", "space_group": "P6_3/mmc", "property": "electric field gradients and quadrupole couplings", "method": {"name": "r²SCAN", "program": "our DFT code", "known_error": "In our tests on 74 crystals, 83 quadrupole couplings of various elements lay typically 10% from the measured ones, and within 25% four times in five, though small ones can be far off."}, "notes": ["The gradients are for atoms at rest. Vzz is the tensor's principal value of largest size. A coupling is the size of eQVzz/h, for the isotope's tabulated quadrupole moment Q (Stone, IAEA, INDC(NDS)-0833, 2021).", "The gradient at Pd is what is left of large parts that cancel. In our repeats of gradients over 0.3 × 10²¹ V/m² that passed our other checks, our DFT code's and VASP's sizes differed by over a quarter at 3 of 36 sites of Pd and 12 of 55 of Pt."], "caution": "Some of these results are doubtful; see the notes after them.", "values": {"sites": {"Ca": {"Vzz_1e21_V_per_m2": -2.83, "asymmetry": 0.0, "isotope": "43Ca", "quadrupole_coupling_size_MHz": 2.79, "highest_NQR_line_MHz": 0.598}, "Pd": {"Vzz_1e21_V_per_m2": 3.11, "asymmetry": 0.0, "isotope": "105Pd", "quadrupole_coupling_size_MHz": 49.6, "highest_NQR_line_MHz": 14.9}, "Al": {"Vzz_1e21_V_per_m2": 3.44, "asymmetry": 0.0, "Vzz_axis": "along c", "isotope": "27Al", "quadrupole_coupling_size_MHz": 12.2, "highest_NQR_line_MHz": 3.65}}}, "structure": {"cell": {"a": 4.32, "c": 9.635}, "sites": [["Ca", "2c", "1/3", "2/3", 0.25], ["Pd", "4f", "1/3", "2/3", 0.5657], ["Al", "2a", 0, 0, 0]], "relaxed_in": "r²SCAN", "starting_structure": "a calculated one from the Alexandria database"}, "ground_state": {"method": "r²SCAN", "program": "our DFT code", "energy_above_hull_meV_per_atom": 50, "magnetic_order": "none"}, "notes_on_the_results": {"notes": ["By Löwdin's projections, Al's p orbital along the axis of Vzz holds 0.66 electrons, and the two across it 0.79 each on average. These counts move charge from anions to cations, so they compare only between sites with like neighbours, and to about 0.03 electron. In our tests an imbalance of under 0.2 electron followed the gradient poorly.", "At Ca and Pd, a coarser mesh of k-points may change the gradient by up to a quarter, or by 0.04 × 10²¹ V/m² where it is small."]}, "run_times": {"this_property": ["Our DFT code, r²SCAN single point with electric field gradients (8 atoms, 3,249 k-points): 8 s on 16 vCPUs (AMD EPYC).", "Our DFT code, r²SCAN single point with electric field gradients (8 atoms, 1,575 k-points): 16 s on 4 vCPUs (AMD EPYC).", "Our DFT code, r²SCAN single point (8 atoms, 720 k-points): 16 s on 4 vCPUs (AMD EPYC).", "Together these used 4.3 vCPU-minutes."]}}